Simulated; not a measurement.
{"formula": "K2TeBr2Cl4", "space_group": "I4/m", "property": "effective masses", "method": {"name": "r²SCAN+rVV10 without spin–orbit coupling or phonons, as the bare bands' conductivity masses, averaged over each edge's carriers at 300 K", "program": "The DFT code and BoltzTraP2 26.3.1", "known_error": "In our tests against HSE06 with spin–orbit coupling, r²SCAN's mean masses were 8% off for the electrons of 12 semiconductors and 13% off for the holes of nine, which were mostly too light."}, "notes": ["A carrier's mass is the harmonic mean over directions.", "The distance to the next band is the least at one k-point, among the states within 0.1 eV of the edge.", "Spin–orbit coupling on its heavy atoms can change the masses markedly.", "Coordinates of k are in the reciprocal axes of the conventional cell.", "The remaining notes are on the crystal's structure and ground state.", "The gap of a halide in r²SCAN+rVV10 is typically 25 to 35% too narrow, by our tests.", "With spin–orbit coupling a gap in r²SCAN+rVV10 is usually too narrow, so it needn't be nearer the real one than the gap without."], "values": {"electron_mass_mₑ": 0.87, "electron_masses_by_direction_mₑ": {"in the ab plane": 1.2, "along c": 0.57}, "electron_density_of_states_mass_mₑ": 2.3, "effective_density_of_conduction_states_at_300_K_per_cm3": 8.9e+19, "conduction_bottom_at": "zone-boundary point k = (0.5, 0, 0.5)", "distance_to_the_next_conduction_band_eV": 0.66, "hole_mass_mₑ": 1.5, "hole_masses_by_direction_mₑ": {"in the ab plane": 2.7, "along c": 0.79}, "hole_density_of_states_mass_mₑ": 1.8, "effective_density_of_valence_states_at_300_K_per_cm3": 5.9e+19, "valence_top_at": "zone-boundary point k = (0, 0, 1)", "distance_to_the_next_valence_band_eV": 1.2}, "structure": {"cell": {"a": 7.058, "c": 10.682}, "sites": [["K", "4d", 0, 0.5, 0.25], ["Te", "2a", 0, 0, 0], ["Br", "4e", 0, 0, 0.2542], ["Cl", "8h", 0.1863, 0.3088, 0]], "relaxed_in": "r²SCAN+rVV10", "starting_structure": "a calculated one, made by putting other elements into a structure from the Materials Project or the Crystallography Open Database and relaxing it with the learned potential PET-OMat"}, "ground_state": {"method": "r²SCAN+rVV10", "program": "dft", "energy_above_hull_meV_per_atom": 4, "magnetic_order": "none"}, "run_times": {"this_property": ["r²SCAN+rVV10 single point with band energies (9 atoms, 4×4×4 k-mesh, bands at 34 k-points): 18 s on 4 vCPUs (Intel Xeon).", "r²SCAN+rVV10 single point with band energies, 4 runs (9 atoms, 4×4×4 k-mesh): from 5 s (bands at 265 k-points) to 18 s (bands at 237 k-points) on 16 vCPUs, summing to 37 s.", "BoltzTraP2, band interpolation and Boltzmann transport (9 atoms, 2 bands, 496 irreducible k-points): 3 s on 4 vCPUs (Intel Xeon).", "Together these used 11 vCPU-minutes."]}}